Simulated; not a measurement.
{"formula": "Po3Br", "space_group": "P-1", "property": "relaxed structure and formation energy", "method": {"name": "r²SCAN+rVV10", "program": "dft", "known_error": "On compounds with a large volume per atom in our tests, it missed measured formation enthalpies by 0.06 eV per atom and volumes by 1.7% on average."}, "notes": ["The values with spin–orbit coupling rest on a further run, with no atom moved. All the others leave it out.", "The hull is built from a list of measured and predicted phases of these elements, in the same method. Most of those were relaxed by a learned potential and then loosely by DFT, which in a few left the potential's cell as it was.", "Without spin–orbit coupling, which lowers free atoms of Tl, Pb, Bi and Po, the cohesive energy is too high.", "The density takes Po's mass number as 209.", "A label such as Po1 counts that element's sites, in the structure's order.", "Nearly all the compounds of Po from which the hull is built are copies of like elements' compounds, so a missing competing phase is likelier than usual.", "Polonium has no stable isotope, so this crystal is radioactive."], "caution": "Some of these results are doubtful; see the notes after them.", "structure": {"cell": {"a": 7.157, "b": 7.368, "c": 5.793, "alpha": 93.06, "beta": 95.62, "gamma": 105.48}, "sites": [["Po", "2i", 0.0365, 0.2267, 0.2724], ["Po", "2i", 0.2343, 0.8634, 0.3691], ["Po", "2i", 0.3191, 0.5288, 0.6063], ["Br", "2i", 0.4036, 0.2057, -0.032]], "relaxed_in": "r²SCAN+rVV10", "before_relaxation": {"source": "a guess, made by putting other elements into another crystal's structure, with its cell estimated from like compounds, by learned potentials and a fit to DFT's volumes", "space_group": "P-1", "cell": {"a": 7.014, "b": 7.028, "c": 7.544, "alpha": 93.96, "beta": 107.76, "gamma": 104.78}, "sites": [["Po", "2i", 0.0082, 0.173, 0.2801], ["Po", "2i", 0.1965, 0.8281, 0.4317], ["Po", "2i", 0.3392, 0.4668, 0.5991], ["Br", "2i", 0.3252, 0.1847, 0.0667]]}}, "values": {"formation_energy_eV_per_atom": -0.144, "energy_above_hull_meV_per_atom": 52, "cohesive_energy_eV_per_atom": 2.35, "band_gap_eV": 0.0, "states_at_fermi_level_per_eV_per_atom": 0.04, "unenhanced_sommerfeld_coefficient_mJ_per_K2_per_mol_of_atoms": 0.09, "density_g_per_cm3": 8.04, "volume_Å3_per_atom": 36.5, "magnetic_order": "none", "formation_energy_with_spin_orbit_eV_per_atom": -0.143, "band_gap_with_spin_orbit_eV": 0.0, "states_at_fermi_level_with_spin_orbit_per_eV_per_atom": 0.11, "dimensions_of_bonding": 3, "is_polar": false, "nearest_neighbours_Å": {"Po–Po": 2.96, "Po–Br": 3.21}, "neighbours": {"Po1": "4 Po (2 at 2.96 to 3.03 and 2 at 3.39 to 3.59 Å) and 1 Br at 3.34 Å [1 more Br at 3.91 Å]", "Po2": "3 Po (1 at 2.96, 1 at 3.05 and 1 at 3.39 Å) and 2 Br at 3.52 and 3.57 Å [1 more Br at 4.06 Å]", "Po3": "4 Po (3 at 3.03 to 3.09 and 1 at 3.59 Å) and 2 Br at 3.21 and 3.39 Å", "Br": "5 Po at 3.21 to 3.57 Å"}, "lowest_mixture_of_other_formulas": [{"formula": "Po2Br", "space_group": "Pnma", "share_of_atoms": 0.75, "formation_energy_eV_per_atom": -0.253, "structure_is_by_analogy": true}, {"formula": "Po", "space_group": "P3_221", "share_of_atoms": 0.25, "formation_energy_eV_per_atom": -0.024, "lies_below_the_elements_reference": true, "structure_is_by_analogy": true}], "energy_above_that_mixture_meV_per_atom": 52}, "notes_on_the_results": {"notes": ["DFT reaches this structure both by itself and after a learned potential has taken the relaxation's first steps. No distortion of lower symmetry was looked for, except any that an order of spins or orbitals brings, so the crystal may be unstable against one.", "The states at the Fermi level are averaged over about 0.1 eV. Its bands overlap so little that this average may be what gives it most of them, so they and the Sommerfeld coefficient are only rough.", "The crystal's relaxation moved far from the starting structure.", "The formation energy is relative to simple cubic Po and solid Br₂.", "No moments survive from a start with parallel spins.", "It has no gap, as the valence and conduction bands overlap, by at least 0.05 eV.", "With spin–orbit coupling it has no gap, as the valence and conduction bands overlap by at least 0.33 eV. Without it there is none, as they overlap by at least 0.05 eV. The two overlaps come from different k-points, so a change in them needn't all be the coupling's.", "Its bands, in r²SCAN+rVV10, touch or overlap only slightly, and that functional can close a real gap."]}, "run_times": {"relaxation_and_ground_state": ["The learned potential PET-MAD, first guess at the structure, which DFT may not use (8 atoms): 10 s on 4 vCPUs (AMD EPYC).", "r²SCAN+rVV10 single point, 3 runs (8 atoms): from 22 s (48 k-points, light settings) to 2.1 min (36 k-points, spin-polarised) on 4 vCPUs (Intel Xeon), summing to 4.5 min.", "r²SCAN+rVV10 single point (8 atoms, 48 k-points, spin-polarised, light settings): 14 s on 16 vCPUs (Intel Xeon).", "r²SCAN+rVV10 relaxation, unconverged, 4 runs (8 atoms): from 6.1 min (60 k-points, 30 steps) to 8.6 min (60 k-points, 40 steps) on 16 vCPUs (Intel Xeon), summing to 28 min.", "r²SCAN+rVV10 relaxation, 5 runs (8 atoms): from 30 s (36 k-points, 3 steps) to 9.1 min (150 k-points, 25 steps) on 16 vCPUs, summing to 19 min.", "r²SCAN+rVV10 single point with band energies, 3 runs (8 atoms, 96 k-points): from 23 s (bands at 30 k-points) to 49 s (bands at 246 k-points) on 16 vCPUs (Intel Xeon), summing to 1.7 min.", "r²SCAN+rVV10 single point with density of states (8 atoms, 72 k-points, 576-point k-mesh for the density of states): 39 s on 16 vCPUs (Intel Xeon).", "r²SCAN+rVV10+SOC single point with density of states (8 atoms, 72 k-points, 576-point k-mesh for the density of states): 11 min on 16 vCPUs (Intel Xeon).", "r²SCAN+rVV10+SOC single point with band energies (8 atoms, 72 k-points, bands at 14 k-points): 1.9 min on 16 vCPUs (Intel Xeon).", "Together these used 17 vCPU-hours."]}}